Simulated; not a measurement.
{"formula": "BaTi2F10", "space_group": "C2/c", "property": "point defect", "of": {"defect": "Nb on Ti's site"}, "method": {"name": "r²SCAN supercell at one k-point, searched from several starting structures in PBEsol, relaxed in VASP, given its energies by single points in our DFT code, corrected for its size, and set against HSE06's band edges", "program": "VASP 6.6.1 for the supercells' structures, with our DFT code for their energies, our DFT code for the band edges and the permittivity, and pydefect 0.10.1 for the correction", "known_error": "Twenty donors' levels were 0.15 eV from measured ones on average, but the seven deeper than 0.1 eV were 0.4 off and the worst 1.4; formation energies were 0.5 eV off for Schottky and Frenkel pairs, nearly all in halides, and a like calculation of neutral oxygen vacancies was 0.8 eV off. All those tests but the oxygen vacancies' had VASP's energies for the supercells, and not our DFT code's. The cells weren't relaxed again in our DFT code, which would usually change the energies only slightly. A capture's relaxation and emission peak are more sensitive to that."}, "notes": ["Charges from +1 to −1 were calculated, in a supercell of 78 atoms whose images lie 10.9 Å apart. There, at one mean-value k-point, away from Γ, VASP relaxed ten defect structures with PBEsol, and then, with r²SCAN, the best at each charge that the defect held. A relaxation stops, often at its first step in the second functional, once it is predicted to gain under 4 meV more in the first or 8 meV in the second, and that gain is counted. One that runs out of steps may have up to 50 meV left. The size correction (after Kumagai and Oba) uses a static permittivity of 9.0 to 12.4 by axis.", "The remaining notes are on the crystal's structure and ground state.", "The gap of a halide in r²SCAN is typically 25 to 35% too narrow, by our tests."], "caution": "Some of these results are doubtful; see the notes after them.", "values": {"host_band_gap_eV": 6.2, "stable_charges": [1, 0], "further_charges_may_be_stable": true, "transition_levels": [{"charges": "+1/0", "above_valence_band_eV": 5.41, "below_conduction_band_eV": 0.79}], "formation_energy_with_fermi_level_at_valence_band_top_eV": {"+1": -5.14, "0": 0.27}, "formation_energy_with_fermi_level_in_mid_gap_eV": -2.04, "growth_for_these_energies": {"favours_the_defect": "most", "chemical_potentials_from_elements_at_0_K_eV": {"Nb": -2.54, "Ti": -4.06}, "in_equilibrium_with": ["the phases into which the crystal would decompose, in its place", "solid TiF₄ from the Materials Project", "solid BaTiF₆ from the Materials Project", "solid TiF₃ from the Materials Project", "solid BaNbF₇ (structure by analogy)"]}, "unpaired_electrons": {"+1": 0, "0": 1}, "capture_of_a_carrier": {"charge_before": 0, "captures": "hole", "zero_phonon_line_eV": 5.41, "relaxation_energy_eV": null, "mean_phonon_energy_meV": null, "huang_rhys_factor": null, "classical_barrier_to_nonradiative_capture_eV": null, "emission_peak_if_radiative_eV": null, "emission_width_at_300_K_eV": null}}, "structure": {"cell": {"a": 6.016, "b": 14.763, "c": 8.387, "beta": 107.08}, "sites": [["Ba", "4e", 0, 0.0763, 0.25], ["Ti", "8f", 0.1936, 0.343, 0.1061], ["F", "4e", 0, 0.294, 0.25], ["F", "4e", 0, 0.8026, 0.25], ["F", "8f", 0.0814, 0.3607, 0.552], ["F", "8f", 0.1621, 0.208, 0.0757], ["F", "8f", 0.1835, 0.059, 0.9854], ["F", "8f", 0.2258, 0.4294, 0.2674]], "relaxed_in": "r²SCAN", "starting_structure": "a guess, made by putting other elements into another crystal's structure, and relaxing or resizing it with learned potentials"}, "ground_state": {"method": "r²SCAN", "program": "our DFT code", "energy_above_hull_meV_per_atom": 32, "magnetic_order": "none"}, "notes_on_the_results": {"notes": ["Aligned by the mean electrostatic potential, HSE06's valence-band top lies 1.04 eV below r²SCAN's, and its conduction-band bottom 0.63 eV above r²SCAN's, whose gap is 4.53 eV with the supercell's settings. Unless it is said below, a deep level stays put while those edges move, so its depth changes by that edge's shift.", "The formation energies and levels are from single points in our DFT code with r²SCAN, at the same k-point, on the structures that VASP relaxed: the perfect cell's and the defect's at charges of +1, 0 and −1. The elements' energies are our DFT code's too, as the chemical potentials are. The structures, the spins, the orbitals that decide which states count and the relaxation that follows a capture are VASP's. So are r²SCAN's own gap and band edges above, and the energy by which the perfect crystal traps a carrier, which therefore compares only roughly with the energies here.", "It isn't clear whether one of its orbitals shifts with a band edge from r²SCAN to HSE06, which leaves its acceptor level (between 5.85 and 6.20 eV above the valence-band top) unsettled.", "At a charge of +1, it has 7 F at 1.90 to 2.06 Å, where Ti had 7 F at 1.81 to 2.10 Å. At a charge of 0, with one unpaired electron and 58% of the atoms' spin on one Nb, it has 7 F at 1.94 to 2.10 Å, where Ti had 7 F at 1.81 to 2.10 Å.", "These energies put the crystal 32 meV per atom above its competing phases of other formulas, so it is taken as level with them, which narrows the chemical potentials' range or fixes them.", "At a charge of 0 the defect can capture a hole from the valence-band top, which frees 5.41 eV. The energy that the atoms then give to phonons is too sensitive to the small forces that were left on the initial structure, so it isn't given, and nor is what follows from it. Any error in HSE06's gap passes into these energies. Transitions within Nb's own d or f shells weren't calculated. The hole is taken from its band's edge, though by this method it first traps itself in this crystal, by 1.91 eV, which would lower the zero-phonon line by as much.", "Where Nb has a partly filled d or f shell, its levels are less sure, since r²SCAN misplaces such a shell. At a charge of −1 the extra electrons spread widely from each of the search's usual starting structures that settled in PBEsol, whose conduction band lies too low. A DX centre isn't ruled out.", "These numbers aren't settled, and are only for information. With the Fermi level at the valence-band top, the formation energy came out at 7.38 eV at a charge of −1.", "F₂ is taken as no richer than at 1000 K and 1 bar, and all else is at 0 K. With the Fermi level less than 5.14 eV above the valence-band top its energy is below zero, so it would form until it had pushed the Fermi level back.", "Only the nearest neighbours are listed, so longer bonds may be left out. HSE06 often makes so wide a gap too narrow, by a few tenths of an eV or, in the widest, by over 2 eV, so levels may lie further from one edge or both than is given, and one just inside the true gap may be missed. The edges' error also passes into the formation energies of charged states, and of those with a shallow or localised carrier."]}, "run_times": {"this_property": ["Our DFT code, r²SCAN single point (26 atoms, 40 k-points): 16 s on 4 vCPUs (Intel Xeon).", "Our DFT code, HSE06 single point with band energies (26 atoms, 20 k-points, bands at 2 k-points): 2.2 min on 16 vCPUs (Intel Xeon).", "Our DFT code, r²SCAN single point with band energies (26 atoms, 60 k-points, bands at 4 k-points): 6 s on 16 vCPUs (AMD EPYC).", "Our DFT code, r²SCAN DFPT Γ-point phonons, permittivity and Born charges with their ground state (26 atoms, 40 k-points, further k-points of its own for the field's response): 66 s on 16 vCPUs (AMD EPYC).", "pydefect, finite-size charge corrections, 12 runs: 2 to 3 s each on 4 vCPUs (Intel Xeon), summing to 25 s.", "Our DFT code, r²SCAN single point, 4 runs (78 atoms, 1 k-point): from 32 s (charged cell) to 90 s (spin-polarised) on 4 vCPUs (Intel Xeon), summing to 3.4 min.", "Its runs, timed or not, include those on the perfect crystal, and any on an element, but not those behind its hull of competing phases."]}}